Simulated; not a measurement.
{"formula": "Sc4NiPd", "space_group": "F-43m", "property": "optical response and colour of a metal", "method": {"name": "r²SCAN", "program": "dft", "known_error": "In our tests on 21 metals, its reflectance near 633 nm missed the measured one by 4 percentage points in the median, but by 19 to 28 in copper, TiN and AuAl₂, and in an earlier test by 38 in VN."}, "notes": ["The spectrum is that of independent particles, without local fields or spin–orbit coupling. The free electrons' damping isn't calculated, but taken as 0.1 eV. The transitions between bands are smeared by 0.1 eV, and their lifetimes, which would smooth peaks and dips, are left out.", "A reflectance is a flat surface's at normal incidence, and the colour is that of its mirror reflection in daylight. They and ε are means over polarisations. The film is free-standing and has that mean ε, and the sunlight is AM1.5G. The sphere is far smaller than the wavelength, and a value for a range is a mean over photon energy. The dip is the lowest clear local minimum from 390 to 750 nm, and its place is only rough.", "The lowest plasmon is taken as the first energy at which ε₁ rises through zero with an ε₂ under 2, or under 5 if that zero is sharp. The strongest peak of energy loss can lie far higher. Over 8 eV ε₁ often grazes zero, so the plasmon can be many eV wide, and another zero could have counted. Its energy hasn't been tested against measurement."], "values": {"unscreened_plasma_energy_of_free_electrons_eV": 1.29, "lowest_plasmon_eV": 12.39, "interband_onset_eV": null, "reflectance_percent": {"450 nm": 57, "550 nm": 59, "633 nm": 53, "650 nm": 53}, "permittivity_at_633_nm": {"ε1": 2.9, "ε2": 21}, "dip_in_reflectance": {"wavelength_nm": 630, "reflectance_percent": 53}, "interband_ε2": {"0.5 eV": 55, "0.75 eV": 35, "1 eV": 34, "1.25 eV": 36, "1.5 eV": 27, "2 eV": 22, "3 eV": 10, "5 eV": 5.5}, "colour_CIELAB": {"L*": 81, "a*": -6, "b*": 1, "C*": 7}, "sunlight_absorbed_by_an_opaque_piece_percent": 43, "daylight_through_a_10_nm_film_percent": 19, "absorption_of_a_small_sphere_in_water_um2_per_um3": {"400 to 700 nm": 17, "700 to 1350 nm": 4.6}, "mean_interband_ε2_from_800_to_2500_nm": 35}, "structure": {"cell": {"a": 12.274}, "sites": [["Sc", "16e", 0.109, 0.109, 0.109], ["Sc", "24f", 0.314, 0, 0], ["Sc", "24g", 0.5622, 0.25, 0.25], ["Ni", "16e", 0.8969, 0.8969, 0.8969], ["Pd", "16e", 0.3353, 0.3353, 0.3353]], "relaxed_in": "r²SCAN", "starting_structure": "a guess, made by putting other elements into another crystal's structure, and relaxing or resizing it with learned potentials"}, "ground_state": {"method": "r²SCAN", "program": "dft", "energy_above_hull_meV_per_atom": 0, "magnetic_order": "none"}, "notes_on_the_results": {"notes": ["The mean ε₁ first rises through zero at 0.51 eV, but with an ε₂ of 55 that is too damped to count as a plasmon. The lowest zero that is sharp, or has little loss, is the plasmon at 12.39 eV.", "Up to 8 eV, the mean ε₂ of the transitions between bands has a local peak of 3.6 at 7.4 eV. It is already over 1 at 0.3 eV, the lowest energy that is looked at, so no onset is given. A clear window, in which it stays under 1 just above the plasmon, is looked for only where the plasmon lies under 5 eV.", "The absorption of a small sphere of it in water has no strong, clear peak between 0.5 and 5 eV, but rises to 94 μm² per μm³ by 5 eV. The sphere's plasmon needs ε₁ near −3.5 and a small ε₂."]}, "run_times": {"this_property": ["r²SCAN single point with independent-particle optics (24 atoms, 5×5×5 k-mesh, 414 bands, k·p interpolation between the k-points): 3.7 min on 4 vCPUs (Intel Xeon)."]}}